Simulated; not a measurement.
{"formula": "CrSnSe2", "space_group": "P2_1/m", "property": "electric field gradients and quadrupole couplings", "method": {"name": "r²SCAN+rVV10", "program": "dft", "known_error": "In our tests on 74 crystals, none a known magnet or with a U, 83 quadrupole couplings lay typically 10% from the measured ones, but small ones can be far off, and in four salts with nearly degenerate d orbitals Fe's Mössbauer splittings were mostly 1.6 to 3 times too large."}, "notes": ["The gradients are for atoms at rest. Vzz is the tensor's principal value of largest size. A coupling is the size of eQVzz/h, for the isotope's tabulated quadrupole moment Q (Stone, IAEA, INDC(NDS)-0833, 2021). A site's number counts its element's sites in the structure's order.", "Spin–orbit coupling is left out, which can move the gradients at and beside Sn. In our tests it moved some heavy elements' by next to nothing, and Bi's in Bi₂Se₃ by over half.", "The gradients are those of the magnetic state, whose order, uneven filling of the orbitals or slight distortion can give a site a gradient or an asymmetry that the structure's symmetry forbids. Where it makes a site's atoms differ, the largest is given. An NQR line leaves out the hyperfine field of that order, which would split it.", "The remaining notes are on the crystal's structure and ground state.", "Without a U, r²SCAN+rVV10 can turn an insulating sulfide or selenide with moments into a metal, as r²SCAN did GaV₄S₈ in our tests, though most such metals had no gap in HSE06 either.", "r²SCAN+rVV10 can give a metal moments that are too large, or that the real one lacks, and can choose the wrong order."], "caution": "Some of these results are doubtful; see the notes after them.", "structure": {"cell": {"a": 6.037, "b": 3.571, "c": 8.88, "beta": 102.88}, "sites": [["Cr", "2e", 0.2409, 0.25, 0.0016], ["Sn", "2e", 0.7416, 0.25, 0.4943], ["Se", "2e", 0.639, 0.25, 0.1594], ["Se", "2e", 0.856, 0.25, 0.8289]], "relaxed_in": "r²SCAN+rVV10", "starting_structure": "a calculated one from the Alexandria database"}, "values": {"sites": {"Cr": {"Vzz_1e21_V_per_m2": 0.57, "asymmetry": 0.58, "Vzz_axis": "at 68° to its shortest bond (to Se)", "isotope": "53Cr", "quadrupole_coupling_size_MHz": 2.08, "highest_NQR_line_MHz": 1.09}, "Sn": {"Vzz_1e21_V_per_m2": 7.96, "asymmetry": 0.17}, "Se1": {"Vzz_1e21_V_per_m2": 4.96, "asymmetry": 0.64}, "Se2": {"Vzz_1e21_V_per_m2": 5.26, "asymmetry": 0.64}}}, "ground_state": {"method": "r²SCAN+rVV10", "program": "dft", "energy_above_hull_meV_per_atom": 75, "magnetic_order": "antiferromagnetic"}, "notes_on_the_results": {"notes": ["At Cr, a coarser mesh of k-points changes the gradient by 7%.", "By Löwdin's projections, Cr's d orbitals hold 4.82 electrons, and dxy + dx²−y² − (dxz + dyz)/2 − dz² is +0.02, with z along the axis of Vzz. These counts move charge from anions to cations, so they compare only between sites with like neighbours, and to about 0.03 electron. A positive imbalance makes Vzz more positive, but uneven p orbitals, which aren't counted, often outweigh it.", "At Sn, Se1 and Se2, a coarser mesh of k-points may change the gradient by up to a quarter, or by 0.04 × 10²¹ V/m² where it is small.", "The remaining notes are on the crystal's structure and ground state.", "The crystal's relaxation began in space group P3m1 with 4 atoms in the primitive cell, and didn't keep that symmetry.", "The pattern of the opposed spins is in doubt, since the order that was lowest in rougher runs seems to lack a change of structure by which the ground state gained.", "Against the structure on which the magnetic orders were first compared, the lowest one's relaxation strains the crystal by up to 13.2% and shifts atoms by up to 0.82 Å."]}, "run_times": {"this_property": ["r²SCAN+rVV10 single point with electric field gradients, 2 runs (16 atoms, spin-polarised): 76 s (240 k-points) and 2.8 min (486 k-points) on 16 vCPUs (Intel Xeon).", "r²SCAN+rVV10 single point (16 atoms, 864 k-points, spin-polarised): 3.8 min on 16 vCPUs (Intel Xeon).", "Together these used 2.1 vCPU-hours."]}}